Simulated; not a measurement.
{"formula": "MgIr2Sn2", "space_group": "Pmmn", "property": "band gap", "method": {"name": "HSE06, without phonons or spin–orbit coupling", "program": "dft", "known_error": "In our tests HSE06 closed several narrow gaps, of up to 0.3 eV, and an optical one of 0.75 eV. A zero can also be false where the real crystal has a lower symmetry."}, "caution": "The crystal's structure or ground state is in some doubt; see the notes after the results.", "structure": {"origin_choice": 2, "cell": {"a": 4.316, "b": 4.451, "c": 9.788}, "sites": [["Mg", "2a", 0.25, 0.25, 0.1736], ["Ir", "2b", 0.25, 0.75, 0.0026], ["Ir", "2b", 0.25, 0.75, 0.3408], ["Sn", "2a", 0.25, 0.25, 0.49], ["Sn", "2a", 0.25, 0.25, 0.8321]], "relaxed_in": "r²SCAN", "starting_structure": "a guess, made by putting other elements into another crystal's structure, and relaxing or resizing it with learned potentials"}, "values": {"band_gap_eV": 0.0, "band_gap_with_spin_orbit_eV": null}, "ground_state": {"method": "r²SCAN", "program": "dft", "energy_above_hull_meV_per_atom": 1, "band_gap_eV": 0.0, "band_gap_with_spin_orbit_eV": 0.0, "magnetic_order": "none"}, "notes_on_the_results": {"notes": ["HSE06 with spin–orbit coupling wasn't run, since so plain a metal would have no gap with it either.", "The remaining notes are on the crystal's structure and ground state.", "Learned potentials relaxed some other structures of this formula and put them higher, and DFT didn't calculate them, so one may still be lower."]}, "run_times": {"this_property": ["HSE06 single point with band energies (10 atoms, 108 k-points, bands at 8 k-points): 35 s on 16 vCPUs (Intel Xeon)."]}}